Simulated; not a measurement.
{"formula": "Zr4Al11Si", "space_group": "Pmmm", "property": "plasma frequency and Fermi velocity", "method": {"name": "r²SCAN", "program": "The DFT code and BoltzTraP2 26.3.1", "known_error": "In our tests on 28 metals, its plasma frequencies missed the measured ones by 13% in the median and were mostly too high, most of all in the magnets Fe and FeSn, at 1.7 and 2.6 times the measured."}, "notes": ["BoltzTraP2 interpolated the bands from 939 irreducible k-points. The sums over the Fermi surface are at 300 K, without spin–orbit coupling. The plasma frequency is Drude's, unscreened. All electrons are taken to have one mean free path λ, which isn't calculated. Correlations that make electrons heavier are left out."], "values": {"plasma_frequency_eV": 4.24, "rms_fermi_velocity_1e5_m_per_s": 6.35, "resistivity_times_mean_free_path_1e-16_ohm_m2": 19.2, "lowest_plasma_frequency_eV": 3.19, "highest_plasma_frequency_eV": 4.73, "resistivity_times_mean_free_path_along_best_axis_1e-16_ohm_m2": 15.8, "resistivity_times_mean_free_path_along_worst_axis_1e-16_ohm_m2": 33.2}, "structure": {"cell": {"a": 3.967, "b": 4.007, "c": 17.131}, "sites": [["Zr", "2q", 0, 0, 0.1207], ["Zr", "2t", 0.5, 0.5, 0.3855], ["Al", "1b", 0.5, 0, 0], ["Al", "1d", 0.5, 0, 0.5], ["Al", "1e", 0, 0.5, 0], ["Al", "2q", 0, 0, 0.3715], ["Al", "2r", 0, 0.5, 0.2507], ["Al", "2s", 0.5, 0, 0.2508], ["Al", "2t", 0.5, 0.5, 0.1244], ["Si", "1g", 0, 0.5, 0.5]], "relaxed_in": "r²SCAN", "starting_structure": "a calculated one from the Materials Project"}, "ground_state": {"method": "r²SCAN", "program": "dft", "energy_above_hull_meV_per_atom": 20, "magnetic_order": "none"}, "notes_on_the_results": {"notes": ["The plasma frequency is 4.73 eV along a, 4.62 along b and 3.19 along c, with a root mean square of 4.24. On their own k-mesh, these sums have 0.29 states per eV and atom at the Fermi level.", "The resistivity times λ is 15.8 × 10⁻¹⁶ Ω m² along a, 15.9 along b and 33.2 along c, with a harmonic mean of 19.2."]}, "run_times": {"this_property": ["r²SCAN single point with band energies, 7 runs (16 atoms, 180 k-points): from 9 s (bands at 66 k-points) to 31 s (bands at 939 k-points) on 16 vCPUs, summing to 2.0 min.", "BoltzTraP2, band interpolation and Boltzmann transport, 4 runs (16 atoms, 8 bands): from 5 s (66 irreducible k-points) to 10 s (939 irreducible k-points) on 4 vCPUs (AMD EPYC), summing to 29 s.", "Together these used 34 vCPU-minutes."]}}